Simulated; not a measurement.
{"formula": "MgAl2GeN4", "space_group": "I-42m", "property": "dielectric response", "method": {"name": "r²SCAN perturbation theory, at 0 K", "program": "dft", "known_error": "In our tests against measurements, in r²SCAN, electronic permittivities of main-group and closed-shell compounds were typically 4% too high (65 crystals), and static ones under 20 were 4% off (85, mostly measured at room temperature)."}, "notes": ["The indices and the reflectance, at normal incidence, hold well below the gap and above the vibrations, and the polarisability is by Clausius and Mossotti's relation. A single permittivity is a mean over directions, and the single index and the reflectance follow from the mean electronic permittivity. The principal indices are listed lowest first, and the birefringence is their spread.", "Tensors have x along a and y in the plane of a and b, and a Born tensor is that of the atom at its site's listed position, with a row for each direction of the field.", "The listed frequencies are harmonic, at Γ and transverse, with each degenerate set given once. Stability away from Γ wasn't calculated.", "The static permittivity is for a cell that keeps its shape, so it leaves out any part from a piezoelectric strain.", "The remaining notes are on the crystal's structure and ground state.", "The gap in r²SCAN is typically 20 to 30% too narrow, by our tests."], "caution": "Some of these results are doubtful; see the notes after them.", "structure": {"cell": {"a": 4.501, "c": 8.716}, "sites": [["Mg", "2a", 0, 0, 0], ["Al", "4d", 0, 0.5, 0.25], ["Ge", "2b", 0, 0, 0.5], ["N", "8i", 0.2318, 0.2318, 0.3687]], "relaxed_in": "r²SCAN", "starting_structure": "a calculated one from the Alexandria database"}, "values": {"static_permittivity": 8.26, "electronic_permittivity": 4.49, "ionic_permittivity": 3.78, "refractive_index": 2.12, "principal_refractive_indices": [2.102, 2.102, 2.151], "birefringence": 0.049, "reflectance_below_the_gap": 0.129, "electronic_polarisability_Å3_per_formula_unit": 11.3, "static_permittivity_tensor": [[8.05, 0, 0], [0, 8.05, 0], [0, 0, 8.7]], "electronic_permittivity_tensor": [[4.42, 0, 0], [0, 4.42, 0], [0, 0, 4.63]], "born_charges_e": [{"site": "Mg", "mean": 1.91, "tensor": [[1.95, 0, 0], [0, 1.95, 0], [0, 0, 1.82]]}, {"site": "Al", "mean": 2.58, "tensor": [[2.6, 0.34, 0], [-0.34, 2.6, 0], [0, 0, 2.54]]}, {"site": "Ge", "mean": 3.01, "tensor": [[2.82, 0, 0], [0, 2.82, 0], [0, 0, 3.4]]}, {"site": "N", "mean": -2.52, "tensor": [[-2.49, 0.06, 0.29], [0.06, -2.49, 0.29], [0.22, 0.22, -2.57]]}], "infrared_active_frequencies_cm-1": [292, 301, 349, 464, 488, 578, 598, 647, 691, 723], "permittivity_that_each_adds": [0.0, 0.01, 0.01, 0.12, 0.16, 0.33, 0.99, 1.93, 0.02, 0.21], "other_optical_frequencies_cm-1": [374, 596, 650, 696, 736], "highest_polar_longitudinal_frequency_cm-1": 856}, "ground_state": {"method": "r²SCAN", "program": "dft", "energy_above_hull_meV_per_atom": 38, "magnetic_order": "none"}, "notes_on_the_results": {"notes": ["The k-mesh may be coarse for the vibrations. It wasn't refined further, since a small error in their forces would change the static permittivity by under 4%.", "Of the 3.78 that the ions add to the mean permittivity, 1.93 comes from the vibration at 647 cm⁻¹ (kinetic energy 70% N and 27% Al), 0.99 from that at 598 cm⁻¹ (62% N and 35% Al) and 0.33 from that at 578 cm⁻¹ (70% N, 16% Al and 12% Mg). The lowest vibration that adds 0.1 or more is at 464 cm⁻¹ (75% Al, 12% Mg and 11% N), and adds 0.12. The polar vibrations' mean frequency, weighted by what each adds and taken over inverse squares, is 612 cm⁻¹.", "The lowest optical vibration's kinetic energy is 54% Mg and 37% Ge, and the highest one's 100% N."]}, "run_times": {"this_property": ["r²SCAN DFPT Γ-point phonons, permittivity and Born charges with their ground state (8 atoms, 5×5×5 k-mesh, further k-points of its own for the field's response): 22 s on 4 vCPUs (AMD EPYC)."]}}